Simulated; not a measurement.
{"formula": "BiRh2Se2", "space_group": "P2_1/m", "property": "electric field gradients and quadrupole couplings", "method": {"name": "r²SCAN", "program": "dft", "known_error": "In our tests on 74 crystals, 83 quadrupole couplings of various elements lay typically 10% from the measured ones, and within 25% four times in five, though small ones can be far off."}, "notes": ["The gradients are for atoms at rest. Vzz is the tensor's principal value of largest size. A coupling is the size of eQVzz/h, for the isotope's tabulated quadrupole moment Q (Stone, IAEA, INDC(NDS)-0833, 2021, and for Bi arXiv:2503.19488). A site's number counts its element's sites in the structure's order. The gradients are calculated with harder PAW data than usual, which can change the gradients at elements other than Bi by about a tenth.", "Spin–orbit coupling is left out, which can move the gradients at and beside Bi. In our tests it moved some heavy elements' by next to nothing, and Bi's in Bi₂Se₃ by over half."], "caution": "Some of these results are doubtful; see the notes after them.", "values": {"sites": {"Bi": {"Vzz_1e21_V_per_m2": 47.1, "asymmetry": 0.26, "Vzz_axis": "at 71° to its shortest bond (to Rh)", "isotope": "209Bi", "quadrupole_coupling_size_MHz": 481, "highest_NQR_line_MHz": 79.7}, "Rh1": {"Vzz_1e21_V_per_m2": 2.94, "asymmetry": 0.1}, "Rh2": {"Vzz_1e21_V_per_m2": -3.89, "asymmetry": 0.84}, "Se1": {"Vzz_1e21_V_per_m2": -8.68, "asymmetry": 0.37}, "Se2": {"Vzz_1e21_V_per_m2": -10.9, "asymmetry": 0.19}}}, "structure": {"cell": {"a": 6.364, "b": 3.862, "c": 8.867, "beta": 103.92}, "sites": [["Bi", "2e", 0.0234, 0.25, 0.346], ["Rh", "2e", 0.6795, 0.25, 0.4908], ["Rh", "2e", 0.8538, 0.25, 0.8327], ["Se", "2e", 0.2225, 0.25, 0.0057], ["Se", "2e", 0.4682, 0.25, 0.6876]], "relaxed_in": "r²SCAN", "starting_structure": "a calculated one from the Alexandria database"}, "ground_state": {"method": "r²SCAN", "program": "dft", "energy_above_hull_meV_per_atom": 115, "magnetic_order": "none"}, "notes_on_the_results": {"notes": ["By Löwdin's projections, Bi's p orbital along the axis of Vzz holds 0.90 electrons, and the two across it 1.07 each on average. These counts move charge from anions to cations, so they compare only between sites with like neighbours, and to about 0.03 electron. In our tests an imbalance of under 0.2 electron followed the gradient poorly.", "At Rh1, Rh2, Se1 and Se2, a coarser mesh of k-points may change the gradient by up to a quarter, or by 0.04 × 10²¹ V/m² where it is small.", "Where the asymmetry is near 1, Vzz's sign and axis say little."]}, "run_times": {"this_property": ["r²SCAN single point with electric field gradients, 2 runs (10 atoms, 800 eV cutoff): 33 s (880 k-points) and 3.0 min (1,890 k-points) on 16 vCPUs.", "r²SCAN single point (10 atoms, 432 k-points): 33 s on 16 vCPUs (Intel Xeon).", "Together these used 66 vCPU-minutes."]}}